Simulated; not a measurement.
{"formula": "B4C", "space_group": "P1", "property": "electric field gradients and quadrupole couplings", "method": {"name": "r²SCAN", "program": "dft", "known_error": "In our tests on 74 crystals, none a known magnet or with a U, 83 quadrupole couplings lay typically 10% from the measured ones, but small ones can be far off, and in four salts with nearly degenerate d orbitals Fe's Mössbauer splittings were mostly 1.6 to 3 times too large."}, "notes": ["The gradients are for atoms at rest. Vzz is the tensor's principal value of largest size. A coupling is the size of eQVzz/h, for the isotope's tabulated quadrupole moment Q (Stone, IAEA, INDC(NDS)-0833, 2021). A site's number counts its element's sites in the structure's order.", "The gradients are those of the magnetic state, whose order, uneven filling of the orbitals or slight distortion can give a site a gradient or an asymmetry that the structure's symmetry forbids. Where it makes a site's atoms differ, the largest is given. An NQR line leaves out the hyperfine field of that order, which would split it.", "The remaining notes are on the crystal's structure and ground state.", "r²SCAN can give a metal moments that are too large, or that the real one lacks, and can choose the wrong order."], "structure": {"cell": {"a": 5.1, "b": 5.1, "c": 22.317, "alpha": 92.89, "beta": 94.82, "gamma": 114.35}, "sites": [["B", "1a", 0, 0, 0], ["B", "1a", 0.0005, 0.0874, 0.2379], ["B", "1a", 0.0348, 0.7551, 0.4599], ["B", "1a", 0.0541, 0.7188, 0.9605], ["B", "1a", 0.0544, 0.8056, 0.199], ["B", "1a", 0.0598, 0.1357, 0.8661], ["B", "1a", 0.0964, 0.7565, 0.0408], ["B", "1a", 0.1036, 0.955, 0.395], ["B", "1a", 0.1089, 0.2864, 0.3962], ["B", "1a", 0.1613, 0.4477, 0.7581], ["B", "1a", 0.1807, 0.4823, 0.3317], ["B", "1a", 0.1851, 0.4127, 0.5968], ["B", "1a", 0.1959, 0.0699, 0.9327], ["B", "1a", 0.2039, 0.4829, 0.8387], ["B", "1a", 0.2373, 0.1294, 0.5574], ["B", "1a", 0.245, 0.5517, 0.4635], ["B", "1a", 0.2611, 0.1342, 0.0639], ["B", "1a", 0.2824, 0.167, 0.6377], ["B", "1a", 0.3317, 0.3316, 0.0002], ["B", "1a", 0.338, 0.6643, 0.001], ["B", "1a", 0.3449, 0.8595, 0.3548], ["B", "1a", 0.3786, 0.4806, 0.5298], ["B", "1a", 0.386, 0.8115, 0.1971], ["B", "1a", 0.3867, 0.9006, 0.4353], ["B", "1a", 0.4032, 0.8627, 0.936], ["B", "1a", 0.442, 0.5303, 0.1576], ["B", "1a", 0.4415, 0.6189, 0.3961], ["B", "1a", 0.447, 0.5465, 0.6611], ["B", "1a", 0.4817, 0.5686, 0.2379], ["B", "1a", 0.5216, 0.0619, 0.5974], ["B", "1a", 0.5728, 0.2383, 0.9605], ["B", "1a", 0.5738, 0.2105, 0.7984], ["B", "1a", 0.5844, 0.8762, 0.1293], ["B", "1a", 0.5871, 0.2732, 0.5329], ["B", "1a", 0.6158, 0.2757, 0.0408], ["B", "1a", 0.6388, 0.9312, 0.7583], ["B", "1a", 0.6472, 0.9451, 0.2611], ["B", "1a", 0.6569, 0.338, 0.6639], ["B", "1a", 0.668, 0.9943, 0.0008], ["B", "1a", 0.6814, 0.9661, 0.8386], ["B", "1a", 0.7169, 0.1423, 0.1971], ["B", "1a", 0.7247, 0.4759, 0.199], ["B", "1a", 0.7534, 0.6514, 0.5573], ["B", "1a", 0.7712, 0.6224, 0.3948], ["B", "1a", 0.7837, 0.2793, 0.7319], ["B", "1a", 0.7958, 0.6702, 0.1348], ["B", "1a", 0.799, 0.6897, 0.6379], ["B", "1a", 0.8268, 0.3413, 0.3548], ["B", "1a", 0.8489, 0.3413, 0.8629], ["B", "1a", 0.8526, 0.4065, 0.5975], ["B", "1a", 0.866, 0.3806, 0.4353], ["B", "1a", 0.9185, 0.5416, 0.7983], ["B", "1a", 0.9258, 0.8751, 0.7991], ["B", "1a", 0.9585, 0.0468, 0.1576], ["B", "1a", 0.9705, 0.6877, 0.3269], ["B", "1a", 0.9949, 0.0723, 0.7348], ["C", "1a", 0.0495, 0.9587, 0.6735], ["C", "1a", 0.2003, 0.2547, 0.1238], ["C", "1a", 0.2448, 0.3596, 0.2732], ["C", "1a", 0.2453, 0.2063, 0.7988], ["C", "1a", 0.3949, 0.6623, 0.7224], ["C", "1a", 0.4503, 0.753, 0.8739], ["C", "1a", 0.4617, 0.9337, 0.0642], ["C", "1a", 0.5172, 0.733, 0.597], ["C", "1a", 0.5876, 0.065, 0.3213], ["C", "1a", 0.6292, 0.172, 0.4696], ["C", "1a", 0.8102, 0.4474, 0.926], ["C", "1a", 0.8474, 0.746, 0.2621], ["C", "1a", 0.8637, 0.5442, 0.0766], ["C", "1a", 0.9903, 0.8614, 0.5222]], "relaxed_in": "r²SCAN", "starting_structure": "a calculated one from the Alexandria database"}, "values": {"sites": {"B1": {"Vzz_1e21_V_per_m2": -1.48, "asymmetry": 0.08, "Vzz_axis": "towards a neighbouring B", "isotope": "11B", "quadrupole_coupling_size_MHz": 1.45, "highest_NQR_line_MHz": 0.726}, "B2": {"Vzz_1e21_V_per_m2": -1.12, "asymmetry": 0.68, "Vzz_axis": "at 14° to its shortest bond (to C)", "isotope": "11B", "quadrupole_coupling_size_MHz": 1.1, "highest_NQR_line_MHz": 0.592}, "B3": {"Vzz_1e21_V_per_m2": -0.85, "asymmetry": 0.03, "Vzz_axis": "towards a neighbouring C", "isotope": "11B", "quadrupole_coupling_size_MHz": 0.83, "highest_NQR_line_MHz": 0.415}, "B4": {"Vzz_1e21_V_per_m2": -0.92, "asymmetry": 0.16, "Vzz_axis": "towards a neighbouring C", "isotope": "11B", "quadrupole_coupling_size_MHz": 0.902, "highest_NQR_line_MHz": 0.453}, "B5": {"Vzz_1e21_V_per_m2": -1.77, "asymmetry": 0.51, "Vzz_axis": "at 14° to its shortest bond (to B)", "isotope": "11B", "quadrupole_coupling_size_MHz": 1.74, "highest_NQR_line_MHz": 0.904}, "B6": {"Vzz_1e21_V_per_m2": -1.83, "asymmetry": 0.52, "Vzz_axis": "towards a neighbouring B", "isotope": "11B", "quadrupole_coupling_size_MHz": 1.79, "highest_NQR_line_MHz": 0.935}, "B7": {"Vzz_1e21_V_per_m2": -1.14, "asymmetry": 0.59, "Vzz_axis": "at 14° to its shortest bond (to C)", "isotope": "11B", "quadrupole_coupling_size_MHz": 1.12, "highest_NQR_line_MHz": 0.589}, "B8": {"Vzz_1e21_V_per_m2": -1.61, "asymmetry": 0.12, "Vzz_axis": "towards a neighbouring B", "isotope": "11B", "quadrupole_coupling_size_MHz": 1.58, "highest_NQR_line_MHz": 0.793}, "B9": {"Vzz_1e21_V_per_m2": -1.6, "asymmetry": 0.09, "Vzz_axis": "towards a neighbouring B", "isotope": "11B", "quadrupole_coupling_size_MHz": 1.57, "highest_NQR_line_MHz": 0.784}, "B10": {"Vzz_1e21_V_per_m2": -1.22, "asymmetry": 0.61, "Vzz_axis": "towards a neighbouring C", "isotope": "11B", "quadrupole_coupling_size_MHz": 1.19, "highest_NQR_line_MHz": 0.633}, "B11": {"Vzz_1e21_V_per_m2": -0.9, "asymmetry": 0.13, "Vzz_axis": "towards a neighbouring C", "isotope": "11B", "quadrupole_coupling_size_MHz": 0.884, "highest_NQR_line_MHz": 0.443}, "B12": {"Vzz_1e21_V_per_m2": -1.75, "asymmetry": 0.53, "Vzz_axis": "at 13° to its shortest bond (to B)", "isotope": "11B", "quadrupole_coupling_size_MHz": 1.71, "highest_NQR_line_MHz": 0.896}, "B13": {"Vzz_1e21_V_per_m2": -1.46, "asymmetry": 0.04, "Vzz_axis": "towards a neighbouring B", "isotope": "11B", "quadrupole_coupling_size_MHz": 1.44, "highest_NQR_line_MHz": 0.718}, "B14": {"Vzz_1e21_V_per_m2": -1.09, "asymmetry": 0.66, "Vzz_axis": "at 13° to its shortest bond (to C)", "isotope": "11B", "quadrupole_coupling_size_MHz": 1.07, "highest_NQR_line_MHz": 0.571}, "B15": {"Vzz_1e21_V_per_m2": -0.89, "asymmetry": 0.22, "Vzz_axis": "towards a neighbouring C", "isotope": "11B", "quadrupole_coupling_size_MHz": 0.878, "highest_NQR_line_MHz": 0.443}, "B16": {"Vzz_1e21_V_per_m2": -1.44, "asymmetry": 0.01, "Vzz_axis": "towards a neighbouring B", "isotope": "11B", "quadrupole_coupling_size_MHz": 1.42, "highest_NQR_line_MHz": 0.708}, "B17": {"Vzz_1e21_V_per_m2": -1.21, "asymmetry": 0.54, "Vzz_axis": "at 14° to its shortest bond (to C)", "isotope": "11B", "quadrupole_coupling_size_MHz": 1.19, "highest_NQR_line_MHz": 0.623}, "B18": {"Vzz_1e21_V_per_m2": -0.97, "asymmetry": 0.25, "Vzz_axis": "towards a neighbouring C", "isotope": "11B", "quadrupole_coupling_size_MHz": 0.957, "highest_NQR_line_MHz": 0.483}, "B19": {"Vzz_1e21_V_per_m2": -1.47, "asymmetry": 0.11, "Vzz_axis": "along b (towards a neighbouring B)", "isotope": "11B", "quadrupole_coupling_size_MHz": 1.45, "highest_NQR_line_MHz": 0.725}, "B20": {"Vzz_1e21_V_per_m2": -1.77, "asymmetry": 0.51, "Vzz_axis": "at 13° to its shortest bond (to B)", "isotope": "11B", "quadrupole_coupling_size_MHz": 1.74, "highest_NQR_line_MHz": 0.905}, "B21": {"Vzz_1e21_V_per_m2": -0.89, "asymmetry": 0.03, "Vzz_axis": "towards a neighbouring C", "isotope": "11B", "quadrupole_coupling_size_MHz": 0.869, "highest_NQR_line_MHz": 0.434}, "B22": {"Vzz_1e21_V_per_m2": -1.83, "asymmetry": 0.5, "Vzz_axis": "towards a neighbouring B", "isotope": "11B", "quadrupole_coupling_size_MHz": 1.8, "highest_NQR_line_MHz": 0.935}, "B23": {"Vzz_1e21_V_per_m2": -1.49, "asymmetry": 0.06, "Vzz_axis": "along a (towards a neighbouring B)", "isotope": "11B", "quadrupole_coupling_size_MHz": 1.46, "highest_NQR_line_MHz": 0.731}, "B24": {"Vzz_1e21_V_per_m2": -0.88, "asymmetry": 0.23, "Vzz_axis": "towards a neighbouring C", "isotope": "11B", "quadrupole_coupling_size_MHz": 0.861, "highest_NQR_line_MHz": 0.434}, "B25": {"Vzz_1e21_V_per_m2": -0.87, "asymmetry": 0.04, "Vzz_axis": "towards a neighbouring C", "isotope": "11B", "quadrupole_coupling_size_MHz": 0.849, "highest_NQR_line_MHz": 0.425}, "B26": {"Vzz_1e21_V_per_m2": -0.94, "asymmetry": 0.08, "Vzz_axis": "towards a neighbouring C", "isotope": "11B", "quadrupole_coupling_size_MHz": 0.92, "highest_NQR_line_MHz": 0.46}, "B27": {"Vzz_1e21_V_per_m2": -1.59, "asymmetry": 0.11, "Vzz_axis": "towards a neighbouring B", "isotope": "11B", "quadrupole_coupling_size_MHz": 1.56, "highest_NQR_line_MHz": 0.784}, "B28": {"Vzz_1e21_V_per_m2": -1.12, "asymmetry": 0.8, "Vzz_axis": "at 13° to its shortest bond (to C)", "isotope": "11B", "quadrupole_coupling_size_MHz": 1.1, "highest_NQR_line_MHz": 0.606}, "B29": {"Vzz_1e21_V_per_m2": -1.12, "asymmetry": 0.68, "Vzz_axis": "at 14° to its shortest bond (to C)", "isotope": "11B", "quadrupole_coupling_size_MHz": 1.1, "highest_NQR_line_MHz": 0.592}, "B30": {"Vzz_1e21_V_per_m2": -0.48, "asymmetry": 0.25, "Vzz_axis": "towards a neighbouring C", "isotope": "11B", "quadrupole_coupling_size_MHz": 0.476, "highest_NQR_line_MHz": 0.24}, "B31": {"Vzz_1e21_V_per_m2": -0.92, "asymmetry": 0.16, "Vzz_axis": "towards a neighbouring C", "isotope": "11B", "quadrupole_coupling_size_MHz": 0.903, "highest_NQR_line_MHz": 0.454}, "B32": {"Vzz_1e21_V_per_m2": -0.48, "asymmetry": 0.27, "Vzz_axis": "towards a neighbouring C", "isotope": "11B", "quadrupole_coupling_size_MHz": 0.472, "highest_NQR_line_MHz": 0.239}, "B33": {"Vzz_1e21_V_per_m2": -0.58, "asymmetry": 0.29, "Vzz_axis": "towards a neighbouring C", "isotope": "11B", "quadrupole_coupling_size_MHz": 0.574, "highest_NQR_line_MHz": 0.291}, "B34": {"Vzz_1e21_V_per_m2": -1.0, "asymmetry": 0.2, "Vzz_axis": "towards a neighbouring C", "isotope": "11B", "quadrupole_coupling_size_MHz": 0.979, "highest_NQR_line_MHz": 0.493}, "B35": {"Vzz_1e21_V_per_m2": -1.14, "asymmetry": 0.57, "Vzz_axis": "at 14° to its shortest bond (to C)", "isotope": "11B", "quadrupole_coupling_size_MHz": 1.12, "highest_NQR_line_MHz": 0.59}, "B36": {"Vzz_1e21_V_per_m2": -0.97, "asymmetry": 0.23, "Vzz_axis": "towards a neighbouring C", "isotope": "11B", "quadrupole_coupling_size_MHz": 0.953, "highest_NQR_line_MHz": 0.481}, "B37": {"Vzz_1e21_V_per_m2": -1.17, "asymmetry": 0.56, "Vzz_axis": "at 13° to its shortest bond (to C)", "isotope": "11B", "quadrupole_coupling_size_MHz": 1.14, "highest_NQR_line_MHz": 0.601}, "B38": {"Vzz_1e21_V_per_m2": -1.5, "asymmetry": 0.18, "Vzz_axis": "towards a neighbouring B", "isotope": "11B", "quadrupole_coupling_size_MHz": 1.48, "highest_NQR_line_MHz": 0.742}, "B39": {"Vzz_1e21_V_per_m2": -1.77, "asymmetry": 0.53, "Vzz_axis": "at 13° to its shortest bond (to B)", "isotope": "11B", "quadrupole_coupling_size_MHz": 1.74, "highest_NQR_line_MHz": 0.907}, "B40": {"Vzz_1e21_V_per_m2": -0.91, "asymmetry": 0.22, "Vzz_axis": "towards a neighbouring C", "isotope": "11B", "quadrupole_coupling_size_MHz": 0.891, "highest_NQR_line_MHz": 0.449}, "B41": {"Vzz_1e21_V_per_m2": -1.49, "asymmetry": 0.06, "Vzz_axis": "along b (towards a neighbouring B)", "isotope": "11B", "quadrupole_coupling_size_MHz": 1.46, "highest_NQR_line_MHz": 0.731}, "B42": {"Vzz_1e21_V_per_m2": -1.77, "asymmetry": 0.5, "Vzz_axis": "at 14° to its shortest bond (to B)", "isotope": "11B", "quadrupole_coupling_size_MHz": 1.74, "highest_NQR_line_MHz": 0.904}, "B43": {"Vzz_1e21_V_per_m2": -1.07, "asymmetry": 0.65, "Vzz_axis": "at 13° to its shortest bond (to C)", "isotope": "11B", "quadrupole_coupling_size_MHz": 1.05, "highest_NQR_line_MHz": 0.56}, "B44": {"Vzz_1e21_V_per_m2": -1.61, "asymmetry": 0.1, "Vzz_axis": "towards a neighbouring B", "isotope": "11B", "quadrupole_coupling_size_MHz": 1.58, "highest_NQR_line_MHz": 0.793}, "B45": {"Vzz_1e21_V_per_m2": -1.51, "asymmetry": 0.18, "Vzz_axis": "towards a neighbouring B", "isotope": "11B", "quadrupole_coupling_size_MHz": 1.49, "highest_NQR_line_MHz": 0.746}, "B46": {"Vzz_1e21_V_per_m2": -0.87, "asymmetry": 0.15, "Vzz_axis": "towards a neighbouring C", "isotope": "11B", "quadrupole_coupling_size_MHz": 0.856, "highest_NQR_line_MHz": 0.43}, "B47": {"Vzz_1e21_V_per_m2": -1.23, "asymmetry": 0.6, "Vzz_axis": "towards a neighbouring C", "isotope": "11B", "quadrupole_coupling_size_MHz": 1.2, "highest_NQR_line_MHz": 0.637}, "B48": {"Vzz_1e21_V_per_m2": -0.88, "asymmetry": 0.03, "Vzz_axis": "towards a neighbouring C", "isotope": "11B", "quadrupole_coupling_size_MHz": 0.86, "highest_NQR_line_MHz": 0.43}, "B49": {"Vzz_1e21_V_per_m2": -0.99, "asymmetry": 0.2, "Vzz_axis": "towards a neighbouring C", "isotope": "11B", "quadrupole_coupling_size_MHz": 0.974, "highest_NQR_line_MHz": 0.49}, "B50": {"Vzz_1e21_V_per_m2": -1.51, "asymmetry": 0.11, "Vzz_axis": "along a (towards a neighbouring B)", "isotope": "11B", "quadrupole_coupling_size_MHz": 1.49, "highest_NQR_line_MHz": 0.745}, "B51": {"Vzz_1e21_V_per_m2": -0.87, "asymmetry": 0.22, "Vzz_axis": "towards a neighbouring C", "isotope": "11B", "quadrupole_coupling_size_MHz": 0.858, "highest_NQR_line_MHz": 0.432}, "B52": {"Vzz_1e21_V_per_m2": -1.51, "asymmetry": 0.1, "Vzz_axis": "along b (towards a neighbouring B)", "isotope": "11B", "quadrupole_coupling_size_MHz": 1.48, "highest_NQR_line_MHz": 0.741}, "B53": {"Vzz_1e21_V_per_m2": -1.74, "asymmetry": 0.53, "Vzz_axis": "at 13° to its shortest bond (to B)", "isotope": "11B", "quadrupole_coupling_size_MHz": 1.71, "highest_NQR_line_MHz": 0.895}, "B54": {"Vzz_1e21_V_per_m2": -0.94, "asymmetry": 0.09, "Vzz_axis": "towards a neighbouring C", "isotope": "11B", "quadrupole_coupling_size_MHz": 0.92, "highest_NQR_line_MHz": 0.461}, "B55": {"Vzz_1e21_V_per_m2": -0.6, "asymmetry": 0.35, "Vzz_axis": "towards a neighbouring C", "isotope": "11B", "quadrupole_coupling_size_MHz": 0.59, "highest_NQR_line_MHz": 0.301}, "B56": {"Vzz_1e21_V_per_m2": -1.12, "asymmetry": 0.79, "Vzz_axis": "at 13° to its shortest bond (to C)", "isotope": "11B", "quadrupole_coupling_size_MHz": 1.1, "highest_NQR_line_MHz": 0.603}, "C1": {"Vzz_1e21_V_per_m2": 7.43, "asymmetry": 0.04}, "C2": {"Vzz_1e21_V_per_m2": 8.35, "asymmetry": 0.03}, "C3": {"Vzz_1e21_V_per_m2": 7.87, "asymmetry": 0.08}, "C4": {"Vzz_1e21_V_per_m2": -1.86, "asymmetry": 0.12}, "C5": {"Vzz_1e21_V_per_m2": 7.49, "asymmetry": 0.05}, "C6": {"Vzz_1e21_V_per_m2": 8.97, "asymmetry": 0.03}, "C7": {"Vzz_1e21_V_per_m2": -2.25, "asymmetry": 0.19}, "C8": {"Vzz_1e21_V_per_m2": -1.86, "asymmetry": 0.09}, "C9": {"Vzz_1e21_V_per_m2": 9.07, "asymmetry": 0.04}, "C10": {"Vzz_1e21_V_per_m2": 9.85, "asymmetry": 0.03}, "C11": {"Vzz_1e21_V_per_m2": 9.39, "asymmetry": 0.01}, "C12": {"Vzz_1e21_V_per_m2": -2.22, "asymmetry": 0.04}, "C13": {"Vzz_1e21_V_per_m2": 7.5, "asymmetry": 0.06}, "C14": {"Vzz_1e21_V_per_m2": 9.52, "asymmetry": 0.05}}}, "ground_state": {"method": "r²SCAN", "program": "dft", "energy_above_hull_meV_per_atom": 103, "magnetic_order": "ferromagnetic"}, "notes_on_the_results": {"notes": ["By Löwdin's projections, B22's p orbital along the axis of Vzz holds 0.94 electrons, and the two across it 0.66 each on average; B42's p orbital along the axis of Vzz holds 0.94 electrons, and the two across it 0.68 each on average; B6's p orbital along the axis of Vzz holds 0.94 electrons, and the two across it 0.67 each on average. These counts move charge from anions to cations, so they compare only between sites with like neighbours, and to about 0.03 electron. In our tests such counts followed large changes of a gradient, but not always those of about 10%.", "At C1, C2, C3, C4, C5, C6, C7, C8, C9, C10, C11, C12, C13 and C14, a coarser mesh of k-points may change the gradient by up to a quarter, or by 0.04 × 10²¹ V/m² where it is small.", "The remaining notes are on the crystal's structure and ground state.", "The crystal lies 103 meV per atom above another structure of this formula, one from the Materials Project in space group Cm."]}, "run_times": {"this_property": ["r²SCAN single point with electric field gradients, 2 runs (70 atoms, spin-polarised): 4.1 min (112 k-points) and 8.4 min (200 k-points) on 16 vCPUs (AMD EPYC).", "r²SCAN single point (70 atoms, 200 k-points, spin-polarised): 9.0 min on 16 vCPUs (AMD EPYC).", "Together these used 5.7 vCPU-hours."]}}